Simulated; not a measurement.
{"formula": "Eu2Si5N8", "space_group": "Pmn2_1", "property": "dielectric response", "method": {"name": "r²SCAN finite displacements for the vibrations and the Born charges, by forces and Berry phases, and HSE06 perturbation theory for the electronic permittivity, at 0 K, in its magnetic order", "program": "dft", "known_error": "In our tests of this method on magnetic insulators in which HSE06 gave a value, most of them with a U, the electronic permittivity was typically 5% from the measured one (12 crystals, whose mean errors reached 10%), and the static one typically 7% (15, many measured at room temperature, whose mean errors reached 21%)."}, "notes": ["Perturbation theory here doesn't take r²SCAN with spin, so the electronic permittivity is HSE06's, on the same structure. In our tests HSE06's electronic permittivity was 5% below the measured one in MnO, but 20 and 51% above it in two compounds of Eu.", "The indices and the reflectance, at normal incidence, hold well below the gap and above the vibrations, and the polarisability is by Clausius and Mossotti's relation. A single permittivity is a mean over directions, and the single index and the reflectance follow from the mean electronic permittivity. The principal indices are listed lowest first, and the birefringence is their spread.", "Tensors have x along a and y in the plane of a and b, and a Born tensor is that of the atom at its site's listed position, with a row for each direction of the field. An element's sites are numbered in the structure's order.", "The listed frequencies are harmonic, at Γ and transverse, with each degenerate set given once, and a negative one is imaginary. Stability away from Γ wasn't calculated.", "The static permittivity is for a cell that keeps its shape, so it leaves out any part from a piezoelectric strain.", "The remaining notes are on the crystal's structure and ground state.", "r²SCAN can make the volume of a compound of divalent Eu 5% too small.", "r²SCAN puts europium's filled 4f states too high, so the real gap may be much wider than r²SCAN's.", "r²SCAN can choose the wrong magnetic order, or give one to a crystal that really has none."], "caution": "Some of these results are doubtful; see the notes after them.", "values": {"static_permittivity": 15.1, "electronic_permittivity": 4.58, "ionic_permittivity": 10.5, "refractive_index": 2.14, "principal_refractive_indices": [2.126, 2.141, 2.152], "birefringence": 0.027, "reflectance_below_the_gap": 0.132, "electronic_polarisability_Å3_per_formula_unit": 23.5, "static_permittivity_tensor": [[20.6, 0, 0], [0, 10.7, 0], [0, 0, 13.9]], "electronic_permittivity_tensor": [[4.58, 0, 0], [0, 4.52, 0], [0, 0, 4.63]], "born_charges_e": [{"site": "Eu1", "mean": 2.63, "tensor": [[2.94, 0, 0], [0, 2.35, -0.41], [0, -0.24, 2.59]]}, {"site": "Eu2", "mean": 2.53, "tensor": [[2.63, 0, 0], [0, 2.46, 0.25], [0, 0.04, 2.51]]}, {"site": "Si1", "mean": 3.43, "tensor": [[3.18, 0, 0], [0, 3.95, 0.08], [0, -0.14, 3.17]]}, {"site": "Si2", "mean": 3.43, "tensor": [[3.28, 0, 0], [0, 3.83, 0.05], [0, 0.08, 3.19]]}, {"site": "Si3", "mean": 3.11, "tensor": [[3.01, 0, 0], [0, 2.76, 0.04], [0, 0, 3.54]]}, {"site": "Si4", "mean": 3.28, "tensor": [[3.24, 0.11, 0.07], [0.09, 3.41, -0.18], [0.08, -0.05, 3.18]]}, {"site": "N1", "mean": -2.64, "tensor": [[-2.67, 0, 0], [0, -2.61, 0.67], [0, 0.69, -2.65]]}, {"site": "N2", "mean": -2.6, "tensor": [[-2.77, 0, 0], [0, -2.12, -0.27], [0, -0.31, -2.93]]}, {"site": "N3", "mean": -2.76, "tensor": [[-2.22, 0, 0], [0, -3.29, 0.54], [0, 0.59, -2.78]]}, {"site": "N4", "mean": -2.78, "tensor": [[-2.44, 0, 0], [0, -3.06, -0.6], [0, -0.58, -2.84]]}, {"site": "N5", "mean": -2.69, "tensor": [[-2.74, -0.15, 0.05], [-0.31, -2.97, 0.11], [0.01, 0.03, -2.35]]}, {"site": "N6", "mean": -2.76, "tensor": [[-2.97, 0.38, 0.24], [0.47, -2.57, 0.41], [0.17, 0.29, -2.73]]}], "infrared_active_frequencies_cm-1": [60, 71, 75, 88, 89, 103, 110, 113, 115, 116, 142, 184, 208, 218, 268, 282, 288, 308, 331, 334, 341, 353, 360, 365, 377, 385, 387, 400, 409, 420, 452, 461, 468, 485, 494, 501, 546, 560, 569, 605, 635, 648, 656, 693, 700, 715, 723, 732, 751, 753, 780, 813, 813, 831, 868, 897, 899, 903, 931, 938, 960, 984, 998, 1008, 1051, 1083, 1110, 1119, 1143], "permittivity_that_each_adds": [0.16, 0.06, 3.05, 0.95, 0.0, 0.27, 0.18, 0.28, 0.02, 0.45, 0.84, 0.64, 0.07, 0.0, 0.08, 0.27, 0.01, 0.0, 0.0, 0.04, 0.02, 0.01, 0.02, 0.02, 0.03, 0.02, 0.01, 0.01, 0.01, 0.05, 0.0, 0.36, 0.15, 0.14, 0.0, 0.38, 0.0, 0.02, 0.01, 0.01, 0.0, 0.0, 0.05, 0.02, 0.04, 0.03, 0.13, 0.0, 0.08, 0.0, 0.0, 0.27, 0.36, 0.2, 0.01, 0.0, 0.01, 0.28, 0.01, 0.01, 0.03, 0.07, 0.04, 0.0, 0.08, 0.06, 0.03, 0.01, 0.0], "other_optical_frequencies_cm-1": [-19, 85, 105, 188, 231, 271, 320, 350, 387, 418, 455, 590, 722, 809, 813, 834, 894, 999], "highest_polar_longitudinal_frequency_cm-1": 1165}, "structure": {"cell": {"a": 5.696, "b": 6.81, "c": 9.323}, "sites": [["Eu", "2a", 0, 0.1123, 0], ["Eu", "2a", 0, 0.1235, 0.362], ["Si", "2a", 0, 0.5797, 0.905], ["Si", "2a", 0, 0.5978, 0.463], ["Si", "2a", 0, 0.9451, 0.6879], ["Si", "4b", 0.2482, 0.6664, 0.1826], ["N", "2a", 0, 0.4143, 0.5925], ["N", "2a", 0, 0.5749, 0.0938], ["N", "2a", 0, 0.8105, 0.8443], ["N", "2a", 0, 0.8274, 0.5257], ["N", "4b", 0.2486, 0.0867, 0.6943], ["N", "4b", 0.2496, 0.556, 0.3545]], "relaxed_in": "r²SCAN", "starting_structure": "a measured one from the Crystallography Open Database"}, "ground_state": {"method": "r²SCAN", "program": "dft", "energy_above_hull_meV_per_atom": 0, "magnetic_order": "ferromagnetic", "kind_of_order_is_decided_in_this_method": false}, "notes_on_the_results": {"notes": ["Of the 10.5 that the ions add to the mean permittivity, 3.05 comes from the vibration at 75 cm⁻¹ (kinetic energy 61% Eu, 21% N and 18% Si) and 0.95 from that at 88 cm⁻¹ (79% Eu and 11% Si).", "The lowest optical vibration's kinetic energy is 66% Eu and 32% N, and the highest one's 82% N and 18% Si.", "The lowest frequency is too near zero to tell whether the crystal would distort, since for such a vibration a real one under 21 cm⁻¹ can't be told from an imaginary one.", "By site, the lowest vibration's kinetic energy is 55% Eu1, 11% N5, 11% Eu2 and 11% N4.", "Where the gap without exact exchange is narrow or closed, as it is here, HSE06's electronic permittivity can be far off.", "For comparison, the crystal was relaxed again and calculated wholly in PBEsol, with a U of 8.8 eV on Eu. Its volume there is 0.5% larger. Its gap on the k-mesh is then 2.44 eV. That gives a mean electronic permittivity of 4.99 and no firm static one, with the lowest vibration at 38i cm⁻¹. That relaxation, and any run in PBEsol with phonons or Berry phases, count in this record's times, but not in its values.", "The remaining notes are on the crystal's structure and ground state.", "The magnetic order is undecided, since the lowest states are too close to rank with confidence."]}, "run_times": {"this_property": ["r²SCAN finite-difference Γ-point phonons with their ground state (30 atoms, 120 k-points, spin-polarised): 19 min on 16 vCPUs (AMD EPYC).", "r²SCAN single point with Berry-phase polarisation, 55 runs (30 atoms, 168 k-points, spin-polarised): 33 s to 2.4 min each on 16 vCPUs, summing to 74 min.", "HSE06 single point (30 atoms, 24 k-points, spin-polarised): 3.5 min on 16 vCPUs (AMD EPYC).", "HSE06 DFPT permittivity and Born charges with their ground state (30 atoms, 24 k-points, further k-points of its own for the field's response, spin-polarised): 14 min on 32 vCPUs (AMD EPYC).", "PBEsol+U single point (30 atoms, 36 k-points, spin-polarised): 40 s on 4 vCPUs (AMD EPYC).", "PBEsol+U single point (30 atoms, 120 k-points, spin-polarised): 25 s on 16 vCPUs (AMD EPYC).", "PBEsol+U relaxation (30 atoms, 36 k-points, spin-polarised, 6 steps): 26 s on 16 vCPUs (AMD EPYC).", "PBEsol+U single point with band energies, 2 runs (30 atoms, 120 k-points, spin-polarised): 30 s (bands at 13 k-points) and 57 s (bands at 56 k-points) on 16 vCPUs (AMD EPYC).", "PBEsol+U DFPT Γ-point phonons, permittivity and Born charges with their ground state (30 atoms, 54 k-points, further k-points of its own for the field's response, spin-polarised): 2.7 min on 16 vCPUs (AMD EPYC).", "Together these used 34 vCPU-hours."]}}